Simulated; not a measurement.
{"formula": "Zr4FeAg", "space_group": "P4/mcc", "property": "electric field gradients and quadrupole couplings", "method": {"name": "r²SCAN", "program": "dft", "known_error": "In our tests on 74 crystals, none a known magnet or with a U, 83 quadrupole couplings lay typically 10% from the measured ones, but small ones can be far off, and in four salts with nearly degenerate d orbitals Fe's Mössbauer splittings were mostly 1.6 to 3 times too large."}, "notes": ["The gradients are for atoms at rest. Vzz is the tensor's principal value of largest size. A coupling is the size of eQVzz/h, for the isotope's tabulated quadrupole moment Q (Stone, IAEA, INDC(NDS)-0833, 2021).", "The gradients are those of the magnetic state, whose order, uneven filling of the orbitals or slight distortion can give a site a gradient or an asymmetry that the structure's symmetry forbids. Where it makes a site's atoms differ, the largest is given. An NQR line leaves out the hyperfine field of that order, which would split it.", "The remaining notes are on the crystal's structure and ground state.", "r²SCAN puts the magnetic metals Cr, Fe and Co too low in energy beside many of their compounds, so one that has been made can seem unstable, most of all where that element is among its competing phases.", "r²SCAN can give a metal moments that are too large, or that the real one lacks, and can choose the wrong order."], "caution": "Some of these results are doubtful; see the notes after them.", "values": {"sites": {"Zr": {"Vzz_1e21_V_per_m2": 7.67, "asymmetry": 0.33, "Vzz_axis": "at right angles to c", "isotope": "91Zr", "quadrupole_coupling_size_MHz": 32.6, "highest_NQR_line_MHz": 9.59}, "Fe": {"Vzz_1e21_V_per_m2": -3.33, "asymmetry": 0.0}, "Ag": {"Vzz_1e21_V_per_m2": -2.28, "asymmetry": 0.0}}}, "structure": {"cell": {"a": 6.553, "c": 5.65}, "sites": [["Zr", "8m", 0.147, 0.3138, 0], ["Fe", "2a", 0, 0, 0.25], ["Ag", "2c", 0.5, 0.5, 0.25]], "relaxed_in": "r²SCAN", "starting_structure": "a guess, made by putting other elements into a known structure and scaling its cell"}, "ground_state": {"method": "r²SCAN", "program": "dft", "energy_above_hull_meV_per_atom": 94, "magnetic_order": "antiferromagnetic"}, "notes_on_the_results": {"notes": ["At Fe and Ag, a coarser mesh of k-points may change the gradient by up to a quarter, or by 0.04 × 10²¹ V/m² where it is small."]}, "run_times": {"this_property": ["r²SCAN single point with electric field gradients, 2 runs (24 atoms, spin-polarised): 48 s (180 k-points) and 2.7 min (384 k-points) on 16 vCPUs."]}}